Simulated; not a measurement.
{"formula": "NdMg5Ni", "space_group": "Cmcm", "property": "relaxed structure and formation energy", "method": {"name": "r²SCAN", "program": "our DFT code", "known_error": "On compounds of trivalent lanthanides with 4f in the core in our tests, it missed measured volumes by 1.5% and five formation enthalpies by 0.1 eV per atom on average. Its competing phases and elements may have used one too. Put on one zero, their energies agreed within 0.13 meV per atom in nine of ten, but about one magnetic run in fifty ended in another state."}, "notes": ["A learned potential took the relaxation's first steps, and DFT finished it. No distortion of lower symmetry was looked for, except any that an order of spins or orbitals brings, so the crystal may be unstable against one.", "The hull is built from a list of measured and predicted phases of these elements, in the same method. Most of those were relaxed by a learned potential and then loosely by DFT, which in a few left the potential's cell as it was.", "The states at the Fermi level are averaged over about 0.1 eV.", "A label such as Mg1 counts that element's sites, in the structure's order.", "The formation energy is relative to double hcp Nd, hcp Mg and ferromagnetic fcc Ni.", "Our list of phases has no other structure of this formula, so none was compared.", "Nd is calculated as trivalent, with its 4f electrons held in the core, so their moment and levels are left out. Its PAW file is pslibrary's, regenerated with an added f projector that was set by agreement with VASP.", "Holding 4f in the core leaves false steps in formation energy from one lanthanide to the next. The energy above the hull mostly cancels these steps. A frozen 4f shell overstates the lanthanides' contraction. In our r²SCAN tests against measured cells, insulators' volumes were typically 2% too large with Pr or Nd and 1 to 2% too small with Dy to Tm, against 0.5% too large with Y, La or Lu."], "structure": {"cell": {"a": 4.529, "b": 9.937, "c": 13.605}, "sites": [["Nd", "4c", 0, 0.1106, 0.25], ["Mg", "4a", 0, 0, 0], ["Mg", "8f", 0, 0.2905, 0.5762], ["Mg", "8f", 0, 0.4043, 0.1407], ["Ni", "4c", 0, 0.83, 0.25]], "relaxed_in": "r²SCAN", "before_relaxation": {"source": "a measured one from the Crystallography Open Database", "space_group": "Cmcm", "cell": {"a": 4.48, "b": 9.983, "c": 13.785}, "sites": [["Nd", "4c", 0, 0.1095, 0.25], ["Mg", "4a", 0, 0, 0], ["Mg", "8f", 0, 0.2933, 0.5766], ["Mg", "8f", 0, 0.4031, 0.1414], ["Ni", "4c", 0, 0.8254, 0.25]]}}, "values": {"formation_energy_eV_per_atom": -0.129, "energy_above_hull_meV_per_atom": 7, "band_gap_eV": 0.0, "states_at_fermi_level_per_eV_per_atom": 0.4, "unenhanced_sommerfeld_coefficient_mJ_per_K2_per_mol_of_atoms": 0.94, "density_g_per_cm3": 3.52, "volume_Å3_per_atom": 21.87, "magnetic_order_without_4f_moments": "none", "dimensions_of_bonding": 3, "is_polar": false, "nearest_neighbours_Å": {"Mg–Ni": 2.65, "Nd–Ni": 2.79, "Mg–Mg": 2.97}, "neighbours": {"Nd": "3 Ni (1 at 2.79 and 2 at 3.14 Å) and 12 Mg at 3.28 to 3.57 Å", "Mg1": "10 Mg (2 at 3.07, 4 at 3.11 and 4 at 3.25 Å) and 2 Nd at 3.57 Å", "Mg2": "1 Ni at 2.65 Å, 9 Mg at 3.07 to 3.25 Å and 2 Nd at 3.42 Å [cuboctahedron]", "Mg3": "2 Ni at 2.81 Å, 7 Mg (1 at 2.97, 4 at 3.11 and 2 at 3.16 Å) and 3 Nd (1 at 3.28 and 2 at 3.40 Å) [distorted cuboctahedron]", "Ni": "6 Mg (2 at 2.65 and 4 at 2.81 Å) and 3 Nd (1 at 2.79 and 2 at 3.14 Å)"}, "lowest_mixture_of_other_formulas": [{"formula": "NdMg3", "space_group": "Fm-3m", "share_of_atoms": 0.571, "formation_energy_eV_per_atom": -0.146, "structure_is_from": "the Materials Project"}, {"formula": "Mg2Ni", "space_group": "P6_222", "share_of_atoms": 0.429, "formation_energy_eV_per_atom": -0.123, "structure_is_from": "the Materials Project"}], "energy_above_that_mixture_meV_per_atom": 7}, "measured": ["Measured at 293 K: a = 4.480 Å, b = 9.983 Å and c = 13.785 Å (Ourane et al., Inorganic Chemistry, 2013; COD 4338358). The relaxed volume is 0.7% smaller. In the measured cell, the relaxed fractional coordinates put every atom within 0.05 Å of its measured place.", "Measured: volume 22.02 Å³/atom (293 K, diffraction)."], "notes_on_the_results": {"notes": ["No lower state came from starting with parallel or opposed spins."]}, "run_times": {"relaxation_and_ground_state": ["The learned potential PET-OMat, first guess at the structure, which DFT may not use (14 atoms): 7 s on 4 vCPUs (Intel Xeon).", "Our DFT code, r²SCAN single point, 3 runs (14 atoms): from 13 s (128 k-points, light settings) to 29 s (40 k-points, spin-polarised) on 4 vCPUs (AMD EPYC), summing to 58 s.", "Our DFT code, r²SCAN single point, 8 runs: from 10 s (14 atoms, 120 k-points, spin-polarised, light settings) to 47 s (28 atoms, 60 k-points, spin-polarised, light settings) on 16 vCPUs, summing to 2.8 min.", "Our DFT code, r²SCAN relaxation, 2 runs (14 atoms): 18 s (288 k-points, 4 steps) and 20 s (180 k-points, 6 steps) on 16 vCPUs (AMD EPYC).", "Our DFT code, r²SCAN single point with band energies (14 atoms, 160 k-points, bands at 147 k-points): 17 s on 16 vCPUs (AMD EPYC).", "Together these used 64 vCPU-minutes."]}}